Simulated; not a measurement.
{"formula": "LiSr2CeSe4", "space_group": "P2/m", "property": "refractive index and optical absorption", "method": {"name": "r²SCAN+rVV10 by independent particles, moved to HSE06's gap, without excitons, local fields, phonons or spin–orbit coupling", "program": "dft", "known_error": "We have no test on magnets, and in our tests on 54 other crystals with direct gaps over 1.2 eV, it missed the refractive index measured below the gap by 3% on average."}, "notes": ["Spin–orbit coupling, which is left out, splits a partly filled f shell, and may change the gap and this spectrum markedly.", "The onsets share the error of HSE06's gap. We have no test on such magnets, and in our tests on 44 magnetic insulators of 3d metals HSE06 missed the measured gap by 0.7 eV on average.", "The remaining notes are on the crystal's structure and ground state.", "r²SCAN leaves the 4f electron of trivalent Ce at the Fermi level, which can make an insulator a metal. A partly filled 4f shell has several states in r²SCAN, and a calculation can end in one that is up to 0.1 eV per atom above the lowest.", "Beside the open 4f shell of trivalent Ce, Eu or Yb, the gap in r²SCAN+rVV10 usually opens at the 4f levels, and was 4 to 8 times too narrow in our tests on five oxides.", "r²SCAN+rVV10 can choose the wrong magnetic order, or give one to a crystal that really has none."], "caution": "Some of these results are doubtful; see the notes after them.", "values": {"refractive_index_at_long_wavelengths": 2.18, "electronic_permittivity": 4.74, "refractive_index_at_589_nm": 2.26, "refractive_index_at_589_nm_by_polarisation": {"at 47° from a": 2.23, "along b": 2.26, "at 28° from c": 2.31}, "birefringence_at_long_wavelengths": 0.062, "birefringence_at_589_nm": 0.076, "abbe_number": null, "onset_of_direct_absorption_at_1_per_μm_eV": 3.98, "onset_above_band_gap_eV": 1.74, "onset_of_direct_absorption_at_10_per_μm_eV": 4.37, "direct_absorption_at_589_nm_per_μm": 0, "efficiency_of_an_ideal_solar_cell_0.5_μm_thick_by_direct_absorption_percent": 4.2}, "structure": {"cell": {"a": 7.357, "b": 4.334, "c": 7.426, "beta": 108.96}, "sites": [["Li", "1a", 0, 0, 0], ["Sr", "1f", 0, 0.5, 0.5], ["Sr", "1g", 0.5, 0, 0.5], ["Ce", "1e", 0.5, 0.5, 0], ["Se", "2m", 0.2514, 0, 0.7647], ["Se", "2n", 0.2482, 0.5, 0.237]], "relaxed_in": "r²SCAN+rVV10", "starting_structure": "a calculated one from the Alexandria database"}, "ground_state": {"method": "r²SCAN+rVV10", "program": "dft", "energy_above_hull_meV_per_atom": 50, "magnetic_order": "antiferromagnetic", "kind_of_order_is_decided_in_this_method": false}, "notes_on_the_results": {"notes": ["Every transition is moved up by 1.55 eV, which makes the least direct gap 2.24 eV, as in HSE06. That is also its band gap.", "The transition across r²SCAN+rVV10's least direct gap is forbidden or nearly so: its Kane energy 2|p|²/m is under 0.01 eV. The first transition at that point whose mean Kane energy is 1 eV or more lies 2.11 eV higher.", "Direct absorption that is under 1 per μm, but can still matter in a thick piece, begins at the least direct gap of 2.24 eV.", "Some polarisation reaches 1 per μm at 2.54 eV, but from 2.81 to 3.85 eV none does, and only at 4.05 eV do they all. The first polarisation lies at 25° from c and the last at 48° from a, 86° apart. In between, the strongest absorption falls back to 0.32 per μm, at 3.42 eV.", "Up to 9 eV, the mean ε₂, smoothed by 0.1 eV, has peaks of 5.7 at 5.6 eV and 8.5 at 7.7 eV.", "The mean index rises by 0.0789 from 656 to 486 nm, for an Abbe number of 16.0, which doesn't count, since the crystal absorbs at or near those wavelengths.", "Sunlight (AM1.5G) offers 9.9 mA/cm² above the band gap of 2.24 eV, of which a film 500 nm thick on a mirror, with no reflection at its front, absorbs 2.4. With only the radiative loss of a perfect absorber with that gap, a film's efficiency would be 4.2%. That is as uncertain as the absorption near the edge.", "The shift exceeds the gap that it corrects, so the strength of the absorption near the edge is uncertain. Where that absorption is strong, the index is uncertain too, even at long wavelengths. In a magnet one shift for all transitions is crude, and those within an ion's own shell, which colour many such crystals, are missing. r²SCAN+rVV10 misplaces the f levels of Ce, so the transitions from or to them are unreliable.", "A weaker band lies below the main absorption, and the onset at 1 per μm may be either's.", "The remaining notes are on the crystal's structure and ground state.", "The magnetic order is undecided, since the states that were compared may fill their orbitals differently."]}, "run_times": {"this_property": ["HSE06 single point with band energies (16 atoms, 18 k-points, bands at 7 k-points, spin-polarised): 14 min on 16 vCPUs (Intel Xeon).", "r²SCAN+rVV10 single point with independent-particle optics, 2 runs (16 atoms, 100 k-points, spin-polarised): 3.0 min (1 k-point for the optics, 69 empty bands) and 42 min (124 empty bands, k·p interpolation between the k-points) on 16 vCPUs (Intel Xeon).", "Together these used 16 vCPU-hours."]}}